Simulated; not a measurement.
{"formula": "NaYbS2", "space_group": "R-3m", "property": "relaxed structure and ground state", "method": {"name": "vdW-DF-cx", "program": "VASP 6.6.1", "in_general": "The crystal is relaxed with density functional theory in VASP, a plane-wave PAW code, using vdW-DF-cx, a nonlocal van der Waals functional, with spin. DFT starts from a learned potential's guess (PET-MAD or PET-OMat) where that lies near the starting structure, and from the starting structure too where the guess goes far. A few collinear magnetic orders are tried wherever a moment survives, and the relaxation keeps the starting symmetry unless such an order lowers it. All this is at 0 K, for perfectly ordered crystals, without zero-point energy, spin–orbit coupling or a Hubbard U. VASP gives the energies, forces and stresses, and our own optimiser moves the atoms and the cell, with the stress corrected for the finite cutoff.", "caveats": ["The ground state's runs didn't search the filling of the open d or f shell, so a state of lower energy, perhaps with a gap, may have been missed."]}, "notes": ["Yb's 4f electrons are in the valence. Functionals often place such levels poorly, and we haven't tested vdW-DF-cx on them."], "caution": "Some of these results are doubtful; see the notes after them.", "values": {"volume_Å3_per_atom": 21.79, "density_g_per_cm3": 4.96, "formation_energy_eV_per_atom": -1.663, "band_gap_eV": 0.0, "magnetic_order": "antiferromagnetic", "net_spin_moment_μB_per_formula_unit": 0.0, "largest_atomic_spin_moment_μB": 0.5}, "structure": {"cell": {"a": 3.909, "c": 19.755}, "sites": [["Na", "3a", 0, 0, 0], ["Yb", "3b", 0, 0, 0.5], ["S", "6c", 0, 0, 0.2419]], "relaxed_in": "vdW-DF-cx", "starting_structure": "a measured one from the Crystallography Open Database", "before_relaxation": {"space_group": "R-3m", "cell": {"a": 3.901, "c": 19.736}, "sites": [["Na", "3a", 0, 0, 0], ["Yb", "3b", 0, 0, 0.5], ["S", "6c", 0, 0, 0.2428]]}}, "measured": ["Measured at 293 K: a = 3.901 Å and c = 19.736 Å (Schleid and Lissner, European Journal of Solid State and Inorganic Chemistry 30, 829, 1993; COD 4030532). The relaxed volume is 0.5% larger. In the measured cell, the relaxed fractional coordinates put every atom within 0.02 Å of its measured place."], "notes_on_the_results": {"notes": ["Relaxed NaYbS₂: space group R-3m, 4 atoms in the primitive cell, 21.79 Å³ per atom, 4.96 g/cm³", "Neighbours: Na has 6 S at 2.89 Å [NaS₆ octahedron, angles 85 to 95°]. Yb has 6 S at 2.70 Å [YbS₆ octahedron]. S has 3 Yb at 2.70 Å and 3 Na at 2.89 Å. The shortest Na–Na distance is 3.91 Å, Yb–Yb 3.91 Å and Na–Yb 3.99 Å.", "Formation energy: −1.663 eV per atom, from bcc Na (space group Im-3m), fcc Yb (space group Fm-3m) and orthorhombic S₈ (space group Fddd).", "Magnetism: undecided, since the lowest states are too close to rank with confidence. One has a net moment of 0.7 μB per formula unit, and the results here are for another, which is antiferromagnetic, with no net moment. Spins are parallel out to 6.77 Å, and opposed in all of the Yb–Yb pairs at 6.96 Å and in none at 7.82 Å. The spins form alternating (001) layers, 6.6 Å apart. The moments within atomic spheres, whose radii are about 0.4 of each atom's shortest bond and so grow with it, are Yb ±0.50, S ±0.08 μB.", "This is the lowest state found from 12 collinear starts. On the structure relaxed from parallel spins, rougher runs with fewer k-points give the states these energies in meV per Yb, by the share of Yb–Yb pairs that are opposed: this order (none at 3.91 Å, none at 6.77 Å and all at 6.96 Å), −3.7; parallel, 0; 2/3 at 3.91 Å, 2/3 at 6.77 Å and half at 6.96 Å, +10.3; 2/3 at 3.91 Å, 2/3 at 6.77 Å and 2/3 at 6.96 Å, +10.5. With the full k-points, and relaxed only where that promised a gain, this state lies 3.0 meV per Yb below parallel spins. Relaxing this order promised next to no gain, so its structure is the one to which the parallel start relaxed. The list leaves out further states, from +10.6 up.", "Band gap (vdW-DF-cx): none, so it is a metal. The density of states at the Fermi level, averaged over about 0.1 eV, is 1.34 per eV per atom."]}, "run_times": {"this_calculation": ["VASP, vdW-DF-cx single point, 15 runs: from 28 s (4 atoms, 49 k-points, spin-polarised, light settings) to 6.0 min (8 atoms, 675 k-points, spin-polarised) on 16 vCPUs, summing to 29 min.", "VASP, vdW-DF-cx single point, 3 runs (16 atoms, 64 k-points, spin-polarised, light settings): 3.3 to 4.6 min each on 32 vCPUs, summing to 11 min.", "The learned potential PET-OMat, finite-difference Hessian to precondition DFT's relaxation, 3 runs (4 atoms): 7 to 15 s each on 4 vCPUs (Intel Xeon), summing to 33 s.", "VASP, vdW-DF-cx relaxation, 3 runs (4 atoms, spin-polarised): from 5.8 min (1,350 k-points, 3 steps) to 11 min (242 k-points, 7 steps) on 16 vCPUs, summing to 23 min.", "VASP, vdW-DF-cx single point with band energies (8 atoms, 675 k-points, bands at 88 k-points, spin-polarised): 6.8 min on 16 vCPUs (AMD EPYC).", "Together these used 22 vCPU-hours."]}}